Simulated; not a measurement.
{"formula": "EuB6", "space_group": "Pm-3m", "property": "a calculation that gave no result", "of": "an insulator's band gap by Slater's half-occupation idea, a semilocal stand-in for GW", "method": {"name": "the DFT-1/2 method, starting from the crystal as relaxed in HSE06", "program": "Our DFT code for the ground state", "in_general": "Ferreira, Marques and Teles's method (2008) adds to PBEsol the change in an atom's potential on losing half an electron, cut off to give the widest gap. It is self-consistent, without spin–orbit coupling. Against Tran and Blaha's measured gaps (2017), ours average 0.3 eV too wide for 32 semiconductors (at worst 1.0), and too narrow for five wide-gap oxides (0.5), seven wide-gap halides (1.0), and copper(I) oxide and halides (0.9). Quantum ESPRESSO 7.5's atomic code gives that change in the potential, and VASP the levels. Our own scripts trim the change, add it to the PAW data, choose the shells and radii, and find the band edges."}, "notes": ["Its times may leave out other runs that it had begun."], "structure": {"cell": {"a": 4.167}, "sites": [["Eu", "1a", 0, 0, 0], ["B", "6f", 0.203, 0.5, 0.5]], "relaxed_in": "HSE06", "starting_structure": "a measured one from the Crystallography Open Database"}, "notes_on_the_results": {"notes": ["PBEsol-1/2 corrects the shells at the top of the valence bands, and the crystal is plainly a metal, which has no such top."]}}